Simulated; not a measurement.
{"formula": "SrLa2PuAs4", "space_group": "P2/m", "property": "magnetic ground state among collinear orders", "method": {"name": "r²SCAN+rVV10", "program": "dft", "known_error": "On compounds of Ce, Yb and the actinides in our tests, it told rightly whether a magnet has a net moment or is an antiferromagnet in 29 of 41, and gave moments to 30 of 43 that have no magnetic order."}, "notes": ["The moments are spins alone, and a site's is that within a sphere whose radius is about 0.4 of its atom's shortest bond.", "A label such as As1 counts that element's sites, in the structure's order.", "The values with spin–orbit coupling rest on a further run, with no atom moved and the spins started along c. All the others leave it out. A small change in an actinide's spin doesn't show that the coupling matters little.", "A partly filled 5f shell has several states in r²SCAN, and a calculation can end in one that is up to 0.1 eV per atom above the lowest, with another gap and another ranking of the magnetic orders. In our tests, r²SCAN's volumes for metals with moments on plutonium ran from 6% too small to 10% too large.", "The moments on plutonium are the spins alone, without the orbital moment, which opposes the spin and is usually as large or larger. The real moments on plutonium, and their order, may be quite different, and in many such metals they vanish. With five 5f electrons plutonium's real moment is about 1 μB at most, and with six it is zero, so a larger spin here doesn't mean a larger real moment.", "DFT can miss strong correlation in the 5f bands of plutonium, so the real states at the Fermi level may be quite different.", "r²SCAN+rVV10 can give a metal moments that are too large, or that the real one lacks, and can choose the wrong order."], "caution": "Some of these results are doubtful; see the notes after them.", "values": {"magnetic_order": "antiferromagnetic", "kind_of_order_is_decided_in_this_method": true, "net_moment_μB_per_formula_unit": 0.0, "site_moments_μB": {"Pu": [4.55, -4.55], "As1": [0.09, -0.09], "As2": [0.1, -0.1]}, "with_spin_orbit": {"sizes_of_spin_moments_μB": {"Pu": 4.3}}, "without_it_on_the_same_k_points": {"sizes_of_spin_moments_μB": {"Pu": 4.55}}, "list_of_orders": [{"order": "the ground state's order (spins opposed in none of the Pu–Pu pairs at 4.32 Å, none at 7.46 Å and all at 7.50 Å)", "energy_meV_per_magnetic_atom": -19.4}, {"order": "spins opposed in none of the Pu–Pu pairs at 4.32 Å, all at 7.46 Å and none at 7.50 Å", "energy_meV_per_magnetic_atom": -16.7}, {"order": "spins opposed in all of the Pu–Pu pairs at 4.32 Å, all at 7.46 Å and none at 7.50 Å", "energy_meV_per_magnetic_atom": -14.8}, {"order": "spins opposed in all of the Pu–Pu pairs at 4.32 Å, none at 7.46 Å and all at 7.50 Å", "energy_meV_per_magnetic_atom": -11.4}, {"order": "parallel spins", "energy_meV_per_magnetic_atom": 0}]}, "structure": {"cell": {"a": 7.456, "b": 4.322, "c": 7.502, "beta": 109.12}, "sites": [["Sr", "1a", 0, 0, 0], ["La", "1e", 0.5, 0.5, 0], ["La", "1g", 0.5, 0, 0.5], ["Pu", "1f", 0, 0.5, 0.5], ["As", "2m", 0.2424, 0, 0.7373], ["As", "2n", 0.2476, 0.5, 0.2654]], "relaxed_in": "r²SCAN+rVV10", "starting_structure": "a calculated one from the Alexandria database"}, "ground_state": {"method": "r²SCAN+rVV10", "program": "dft", "energy_above_hull_meV_per_atom": 48}, "notes_on_the_results": {"notes": ["By their coarse meshes of k-points, the list's energies can be several meV off.", "Spins are parallel out to 7.46 Å, and opposed in all of the Pu–Pu pairs at 7.50 Å and in none at 8.62 Å. The spins form alternating (001) layers, 7.1 Å apart.", "This is the lowest state found from eight collinear starts. The list's distances and energies, per Pu, are from rougher runs with fewer k-points, on the structure relaxed from parallel spins. With the full k-points, and relaxed only where that promised a gain, this state lies 18.7 meV per Pu below parallel spins. Relaxing this order promised next to no gain, so its structure is the one to which the parallel start relaxed. The list leaves out further states, from −10.6 up."]}}